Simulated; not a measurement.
{"formula": "Pr(NO3)(OH)2", "space_group": "P2_1", "property": "electric field gradients and quadrupole couplings", "method": {"name": "r²SCAN+rVV10", "program": "our DFT code", "known_error": "In our tests on 74 crystals, 83 quadrupole couplings of various elements lay typically 10% from the measured ones, and within 25% four times in five, though small ones can be far off."}, "notes": ["The gradients are for atoms at rest. Vzz is the tensor's principal value of largest size. A coupling is the size of eQVzz/h, for the isotope's tabulated quadrupole moment Q (Stone, IAEA, INDC(NDS)-0833, 2021). A site's number counts its element's sites in the structure's order.", "Our tests had no ²H, and no ¹⁴N in a molecule. Where water or a CH₃, NH₃ or NH₄ group turns, a measured coupling is an average, and can be far smaller.", "Any hyperfine field from the 4f moments of Pr is left out.", "The remaining notes are on the crystal's structure and ground state.", "Pr is calculated as trivalent, with its 4f electrons held in the core, so their moment and levels are left out. Its PAW file is pslibrary's, regenerated with an added f projector that was set by agreement with VASP.", "Pr's filled 4f level can really lie above the anions' bands, and narrow the gap greatly.", "The gap in r²SCAN+rVV10 is usually too narrow, unless a real 4f level lies inside it."], "caution": "Some of these results are doubtful; see the notes after them.", "structure": {"cell": {"a": 6.342, "b": 3.882, "c": 7.704, "beta": 98.84}, "sites": [["Pr", "2a", 0.2307, 0, 0.3985], ["N", "2a", 0.2795, 0.3923, 0.0585], ["H", "2a", 0.1118, 0.9955, 0.7657], ["H", "2a", 0.3365, 0.4801, 0.6892], ["O", "2a", 0.0296, 0.0016, 0.6488], ["O", "2a", 0.1602, 0.1337, 0.0573], ["O", "2a", 0.3129, 0.5331, 0.9235], ["O", "2a", 0.3677, 0.5034, 0.2081], ["O", "2a", 0.3773, 0.4945, 0.5734]], "relaxed_in": "r²SCAN+rVV10", "starting_structure": "a guess, made by putting other elements into another crystal's structure, and relaxing or resizing it with learned potentials"}, "values": {"sites": {"Pr": {"Vzz_1e21_V_per_m2": null}, "N": {"Vzz_1e21_V_per_m2": 0.68, "asymmetry": 0.99, "isotope": "14N", "quadrupole_coupling_size_MHz": 0.337, "highest_NQR_line_MHz": 0.337}, "H1": {"Vzz_1e21_V_per_m2": 4.19, "asymmetry": 0.0, "isotope": "2H", "quadrupole_coupling_size_MHz": 0.289, "highest_NQR_line_MHz": 0.217}, "H2": {"Vzz_1e21_V_per_m2": 4.09, "asymmetry": 0.01, "isotope": "2H", "quadrupole_coupling_size_MHz": 0.283, "highest_NQR_line_MHz": 0.213}, "O1": {"Vzz_1e21_V_per_m2": 11.9, "asymmetry": 0.02, "isotope": "17O", "quadrupole_coupling_size_MHz": 7.35, "highest_NQR_line_MHz": 2.2}, "O2": {"Vzz_1e21_V_per_m2": 21.1, "asymmetry": 0.7, "isotope": "17O", "quadrupole_coupling_size_MHz": 13.1, "highest_NQR_line_MHz": 3.64}, "O3": {"Vzz_1e21_V_per_m2": -20.5, "asymmetry": 0.97, "isotope": "17O", "quadrupole_coupling_size_MHz": 12.7, "highest_NQR_line_MHz": 3.38}, "O4": {"Vzz_1e21_V_per_m2": 22.2, "asymmetry": 0.63, "isotope": "17O", "quadrupole_coupling_size_MHz": 13.8, "highest_NQR_line_MHz": 3.87}, "O5": {"Vzz_1e21_V_per_m2": 11.0, "asymmetry": 0.03, "isotope": "17O", "quadrupole_coupling_size_MHz": 6.81, "highest_NQR_line_MHz": 2.04}}}, "ground_state": {"method": "r²SCAN+rVV10", "program": "our DFT code", "energy_above_hull_meV_per_atom": 0, "magnetic_order_without_4f_moments": "none"}, "notes_on_the_results": {"notes": ["In 10²¹ V/m², Vzz comes out as +9.02 (asymmetry 0.83) at Pr. That isn't given as a value, since the 4f electrons are frozen as a round shell, which leaves out their own gradient.", "By Löwdin's projections, N's p orbital along the axis of Vzz holds 0.99 electrons, and the two across it 1.06 each on average. These counts move charge from anions to cations, so they compare only between sites with like neighbours, and to about 0.03 electron. In our tests an imbalance of under 0.2 electron followed the gradient poorly.", "Where the asymmetry is near 1, Vzz's sign and axis say little."]}, "run_times": {"this_property": ["Our DFT code, r²SCAN+rVV10 single point with electric field gradients (18 atoms, 200 k-points): 24 s on 16 vCPUs (Intel Xeon).", "Our DFT code, r²SCAN+rVV10 single point (18 atoms, 200 k-points): 20 s on 16 vCPUs (Intel Xeon).", "Together these used 12 vCPU-minutes."]}}